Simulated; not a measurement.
{"material": "amorphous SiO₂/largely crystalline HfO₂ with an oxide layer of 50% Ga and 50% Mo", "family": "dipole layers between amorphous silica and largely crystalline hafnia", "design": {"dopant": "Ga", "codopant": "Mo", "share": 50}, "added_cations_1e14_per_cm2": {"Ga": 3.63, "Mo": 3.63}, "method": "Learned potentials made this structure. NEP89 quenched the two films, and PET-MAD relaxed them, and then, with every mass set to 25 u, melted the middle of the stack at 5000 K, held it at 3200 K for 4.5 ps, cooled it to 1400 K in 9 ps and then to 100 K, and relaxed it. r²SCAN at 500 eV (PAW, Γ point, dipole correction) then relaxed it for up to 12 steps, towards 0.12 eV/Å. Atoms tagged 0 stayed where the potentials put them, and those tagged 2 moved as one body. The undoped stacks' and crystalline oxides' values were calculated beforehand in the DFT code, with the same PAW files. A threshold shift is the vacuum step of a blank, which is the same stack with a layer of HfO₂, less this stack's.", "check_against_measurements": "This method missed its check: for six elements, differences between mean shifts were 0.32 V off, where 0.25 was allowed and predicting no change gives 0.44. That supports a large change's direction, and not its size. The other quantities are unchecked. No measured shift was compared for Ga. No measured shift was compared for Mo.", "limits": "There is no silicon channel, gate metal or fixed charge, and the layer was put at the interface by hand. The potentials have no explicit long-range electrostatics. PET-MAD's energies favour large dipoles more than r²SCAN's do, so it probably exaggerates differences between layers. The slab's free faces can set its gap. The melt's height is fixed by an assumed volume for each oxide, which the added thickness mostly repeats.", "note": "This is one small glass. Its step scatters from glass to glass by 0.6 to 1.2 V, depending on the layer, so only the mean of many is a prediction. A state's shares are as the DFT code divides it among the atoms, and another division would give other shares.", "zero_of_the_shifts": "The blank only adds HfO₂ to HfO₂, which should shift nothing, yet its vacuum step lies 0.26 ± 0.05 V from that of the stack with no layer, for an unknown cause. So the zero of these shifts is unsure by about that much, and those from the blank were mostly more negative than the measured ones.", "threshold_shift_of_all_cells_V": {"mean": -0.004, "standard_error": 0.075, "cells": 128, "mean_from_the_stack_with_no_layer": 0.261}, "r2SCAN": {"vacuum_step_hafnia_less_silica_eV": -0.789, "slab_gap_eV": 1.851, "highest_filled_state_shares": {"O": 0.94, "Si": 0.0, "Hf": 0.06, "Ga": 0.0, "Mo": 0.0}, "lowest_empty_state_shares": {"O": 0.37, "Si": 0.0, "Hf": 0.03, "Ga": 0.04, "Mo": 0.57}, "threshold_shift_V": -0.901, "largest_force_left_eV_per_angstrom": 0.088, "dopants": {"Ga": {"effective_coordination_number": 4.14, "oxygen_bond_angstrom": 1.872, "share_of_its_oxygens_on_Si": 0.46, "share_of_its_oxygens_on_Hf": 0.15}, "Mo": {"effective_coordination_number": 4.07, "oxygen_bond_angstrom": 1.795, "share_of_its_oxygens_on_Si": 0.0, "share_of_its_oxygens_on_Hf": 0.53}}, "Si_O_Si_bridges": 44, "oxygens_on_one_Si": 8, "O_O_bonds": 0}, "structure_from_the_learned_potentials": {"cell_angstrom": [10.5, 10.5, 30.0], "elements": "O O O O O O O O O Si O O Si Si O Si Si Si O O O O O O O Si O O O O O Si O O O O O O O O O O Si Si Si O Si O O O Si O O O Si Si O O Si Si Si O Si O Si Si O O Si O Si Si O Hf O O O O O O O Hf Hf O O O Hf Hf O Hf O O O Hf Hf O Hf O O O Hf O O O O O O Hf O O O O Hf O O Hf O Hf Hf O O O O Hf O Hf O O O O O Hf O Hf Hf O Hf Hf O Hf O Hf O O O O O O O Ga Mo O Mo O O O Mo O O O Mo Ga Ga O O O O O O Ga", "tags": "10010001001010111010110111011000110111100011001000000010111011111011000022212112122111212112221111111212121121222111112212211211122222122122212211111111111111111111111111", "positions_angstrom": [[2.262, 2.136, 10.463], [7.977, 2.748, 7.039], [0.426, 9.484, 7.621], [8.695, 4.074, 16.477], [2.584, 2.646, 5.911], [4.185, 0.449, 6.372], [9.515, 9.741, 5.434], [1.283, 5.702, 9.856], [2.039, 4.202, 7.938], [7.746, 1.691, 8.234], [0.379, 10.119, 12.282], [6.371, 1.012, 7.777], [2.576, 0.807, 9.601], [0.568, 9.525, 5.995], [3.749, 2.115, 12.605], [5.249, 4.88, 9.854], [6.106, 6.259, 12.611], [9.56, 9.828, 8.409], [6.656, 10.272, 10.402], [1.297, 8.131, 5.497], [8.959, 6.15, 10.16], [4.168, 0.577, 9.833], [8.597, 4.931, 5.797], [0.508, 7.712, 11.176], [7.571, 2.12, 9.811], [3.331, 3.01, 11.322], [0.085, 3.268, 6.409], [10.393, 5.343, 12.171], [5.792, 5.816, 11.094], [8.351, 9.051, 7.653], [9.152, 0.88, 8.239], [5.559, 10.349, 7.03], [4.677, 10.173, 12.958], [9.543, 6.47, 14.762], [2.138, 6.81, 7.673], [1.794, 9.975, 10.126], [9.707, 9.489, 9.955], [6.232, 1.693, 12.12], [4.966, 5.644, 13.582], [9.245, 4.48, 8.381], [2.243, 1.184, 8.063], [7.773, 6.522, 7.748], [0.013, 6.226, 10.738], [4.655, 8.689, 12.367], [9.147, 3.828, 6.873], [1.614, 5.299, 5.614], [5.025, 1.26, 13.098], [8.038, 7.598, 5.412], [1.598, 0.23, 5.662], [6.657, 4.666, 9.008], [1.607, 3.85, 6.419], [4.051, 5.562, 8.931], [10.165, 6.702, 6.777], [6.602, 9.758, 5.89], [7.316, 1.121, 11.079], [1.216, 6.734, 6.338], [2.606, 4.329, 11.834], [7.656, 6.111, 13.145], [5.206, 9.833, 9.795], [2.69, 1.112, 6.494], [3.69, 6.587, 14.057], [3.458, 7.737, 12.903], [0.523, 9.312, 10.896], [4.614, 8.671, 10.752], [9.44, 10.426, 12.996], [8.066, 5.465, 8.929], [4.621, 3.501, 10.426], [8.659, 0.936, 11.965], [8.619, 6.443, 6.376], [5.19, 9.317, 8.262], [2.451, 5.576, 8.686], [8.099, 9.102, 6.041], [5.5, 3.977, 22.771], [4.031, 7.478, 24.158], [2.735, 2.231, 24.533], [1.649, 7.53, 18.881], [5.177, 9.228, 24.584], [1.72, 3.827, 18.929], [8.588, 9.055, 12.925], [8.03, 3.979, 22.581], [1.305, 7.796, 15.82], [6.617, 5.728, 23.062], [1.366, 2.231, 23.058], [1.57, 2.251, 20.985], [10.479, 9.307, 17.191], [1.558, 9.148, 20.948], [1.367, 9.23, 23.056], [0.414, 5.556, 19.168], [10.428, 2.228, 24.585], [3.066, 0.682, 20.516], [6.936, 9.257, 21.036], [2.736, 9.232, 24.531], [2.734, 5.734, 24.532], [4.03, 0.478, 24.161], [8.104, 3.984, 20.443], [4.048, 2.35, 20.2], [3.048, 4.073, 20.474], [7.836, 1.474, 16.277], [6.893, 4.449, 18.738], [1.48, 5.626, 20.896], [2.892, 6.99, 17.023], [2.78, 7.48, 22.574], [4.01, 7.316, 15.443], [5.175, 5.727, 24.584], [3.958, 5.88, 20.255], [7.985, 5.73, 24.538], [6.909, 2.239, 20.855], [7.948, 0.513, 20.394], [0.25, 3.98, 22.772], [6.556, 10.496, 18.838], [0.251, 7.48, 22.771], [10.429, 9.229, 24.584], [9.281, 7.479, 24.164], [2.884, 3.037, 15.863], [1.608, 0.519, 19.082], [1.157, 3.719, 16.205], [9.27, 8.938, 20.136], [9.614, 0.512, 16.502], [4.029, 3.977, 24.162], [8.031, 0.479, 22.579], [9.344, 2.136, 20.725], [7.987, 2.231, 24.539], [8.032, 7.478, 22.58], [0.272, 2.207, 19.341], [6.909, 5.662, 21.038], [6.618, 2.23, 23.064], [0.26, 2.085, 16.966], [4.086, 9.446, 20.298], [6.831, 6.101, 16.409], [2.78, 0.48, 22.575], [5.502, 0.48, 22.772], [9.283, 0.478, 24.162], [0.252, 0.479, 22.768], [1.366, 5.731, 23.058], [3.102, 7.695, 20.462], [5.177, 2.228, 24.588], [6.618, 9.229, 23.061], [0.435, 9.342, 19.222], [5.504, 7.478, 22.771], [9.28, 3.979, 24.165], [7.986, 9.232, 24.537], [7.855, 7.452, 20.513], [2.778, 3.98, 22.577], [10.428, 5.73, 24.586], [6.081, 9.376, 16.407], [3.974, 8.448, 17.959], [0.289, 3.962, 14.353], [7.915, 3.565, 13.997], [6.028, 7.893, 12.818], [9.196, 4.92, 13.695], [5.258, 9.84, 17.79], [2.369, 5.708, 14.307], [6.092, 5.819, 17.918], [9.734, 0.474, 14.496], [9.665, 6.817, 17.775], [5.394, 1.602, 14.618], [10.104, 7.548, 16.251], [9.439, 0.602, 18.72], [9.293, 6.003, 20.299], [4.299, 5.622, 17.608], [7.491, 3.148, 15.725], [4.463, 2.231, 16.049], [8.184, 7.749, 14.036], [8.681, 8.613, 15.666], [1.29, 5.525, 17.078], [4.362, 0.841, 17.301], [5.841, 3.516, 16.376], [6.538, 7.304, 18.851], [9.675, 3.924, 19.004], [1.45, 4.737, 13.097]]}, "structure_after_r2SCAN": {"cell_angstrom": [10.5, 10.5, 30.0], "elements": "O O O O O O O O O Si O O Si Si O Si Si Si O O O O O O O Si O O O O O Si O O O O O O O O O O Si Si Si O Si O O O Si O O O Si Si O O Si Si Si O Si O Si Si O O Si O Si Si O Hf O O O O O O O Hf Hf O O O Hf Hf O Hf O O O Hf Hf O Hf O O O Hf O O O O O O Hf O O O O Hf O O Hf O Hf Hf O O O O Hf O Hf O O O O O Hf O Hf Hf O Hf Hf O Hf O Hf O O O O O O O Ga Mo O Mo O O O Mo O O O Mo Ga Ga O O O O O O Ga", "tags": "10010001001010111010110111011000110111100011001000000010111011111011000022212112122111212112221111111212121121222111112212211211122222122122212211111111111111111111111111", "positions_angstrom": [[2.226, 2.16, 10.435], [7.977, 2.748, 7.039], [0.426, 9.484, 7.621], [8.436, 4.081, 16.4], [2.584, 2.646, 5.911], [4.185, 0.449, 6.372], [9.515, 9.741, 5.434], [1.29, 5.677, 9.859], [2.039, 4.202, 7.938], [7.746, 1.691, 8.234], [0.377, 10.118, 12.247], [6.371, 1.012, 7.777], [2.57, 0.821, 9.602], [0.568, 9.525, 5.995], [3.698, 2.087, 12.554], [5.241, 4.882, 9.85], [6.055, 6.274, 12.592], [9.56, 9.828, 8.409], [6.65, 10.287, 10.372], [1.297, 8.131, 5.497], [8.967, 6.158, 10.145], [4.165, 0.602, 9.83], [8.597, 4.931, 5.797], [0.545, 7.704, 11.144], [7.533, 2.156, 9.787], [3.271, 3.033, 11.322], [0.085, 3.268, 6.409], [10.367, 5.366, 12.171], [5.752, 5.839, 11.075], [8.351, 9.051, 7.653], [9.152, 0.88, 8.239], [5.559, 10.349, 7.03], [4.648, 10.18, 12.951], [9.418, 6.522, 14.712], [2.138, 6.81, 7.673], [1.805, 9.978, 10.109], [9.714, 9.467, 9.945], [6.216, 1.684, 12.114], [4.908, 5.687, 13.569], [9.245, 4.48, 8.381], [2.243, 1.184, 8.063], [7.773, 6.522, 7.748], [0.021, 6.219, 10.736], [4.621, 8.708, 12.344], [9.147, 3.828, 6.873], [1.614, 5.299, 5.614], [4.979, 1.268, 13.061], [8.038, 7.598, 5.412], [1.598, 0.23, 5.662], [6.657, 4.666, 9.008], [1.607, 3.85, 6.419], [4.051, 5.562, 8.931], [10.165, 6.702, 6.777], [6.602, 9.758, 5.89], [7.289, 1.144, 11.044], [1.216, 6.734, 6.338], [2.541, 4.316, 11.907], [7.612, 6.138, 13.069], [5.196, 9.852, 9.786], [2.69, 1.112, 6.494], [3.634, 6.641, 14.021], [3.415, 7.749, 12.828], [0.538, 9.299, 10.873], [4.606, 8.688, 10.732], [9.41, 10.442, 12.885], [8.066, 5.465, 8.929], [4.576, 3.531, 10.447], [8.669, 0.972, 11.854], [8.619, 6.443, 6.376], [5.19, 9.317, 8.262], [2.451, 5.576, 8.686], [8.099, 9.102, 6.041], [5.084, 4.089, 22.556], [3.614, 7.589, 23.943], [2.319, 2.342, 24.318], [1.368, 7.635, 18.71], [4.761, 9.339, 24.369], [1.348, 3.956, 18.529], [8.555, 9.076, 12.79], [7.614, 4.09, 22.366], [1.168, 7.97, 15.616], [6.201, 5.839, 22.846], [0.95, 2.342, 22.843], [1.171, 2.431, 20.74], [10.36, 9.427, 16.995], [1.197, 9.246, 20.744], [0.951, 9.341, 22.841], [-0.031, 5.725, 18.999], [10.012, 2.339, 24.37], [2.671, 0.815, 20.305], [6.499, 9.343, 20.811], [2.32, 9.344, 24.316], [2.318, 5.845, 24.317], [3.614, 0.589, 23.946], [7.677, 4.048, 20.26], [3.628, 2.49, 19.957], [2.622, 4.196, 20.243], [7.599, 1.501, 16.077], [6.569, 4.529, 18.529], [1.057, 5.66, 20.675], [2.643, 7.084, 16.845], [2.364, 7.591, 22.358], [3.904, 7.447, 15.375], [4.759, 5.838, 24.368], [3.544, 5.987, 20.063], [7.568, 5.842, 24.322], [6.511, 2.346, 20.641], [7.585, 0.565, 20.193], [-0.166, 4.092, 22.556], [6.251, 10.607, 18.617], [-0.165, 7.591, 22.556], [10.012, 9.341, 24.369], [8.865, 7.59, 23.948], [2.674, 3.14, 15.797], [1.21, 0.602, 18.913], [0.984, 3.8, 16.323], [8.87, 9.118, 20.032], [9.388, 0.556, 16.33], [3.613, 4.088, 23.946], [7.614, 0.591, 22.364], [8.943, 2.181, 20.511], [7.57, 2.343, 24.323], [7.616, 7.59, 22.364], [-0.138, 2.283, 19.137], [6.507, 5.774, 20.813], [6.202, 2.341, 22.848], [-0.034, 2.157, 16.842], [3.724, 9.623, 20.075], [6.566, 6.115, 16.146], [2.364, 0.591, 22.36], [5.086, 0.591, 22.556], [8.867, 0.589, 23.947], [-0.165, 0.591, 22.552], [0.949, 5.842, 22.842], [2.772, 7.846, 20.259], [4.761, 2.34, 24.373], [6.202, 9.34, 22.846], [0.045, 9.409, 19.055], [5.088, 7.59, 22.555], [8.864, 4.09, 23.95], [7.57, 9.343, 24.321], [7.45, 7.562, 20.302], [2.362, 4.091, 22.362], [10.011, 5.841, 24.371], [5.76, 9.446, 16.235], [3.696, 8.479, 17.843], [0.154, 4.029, 14.394], [7.77, 3.627, 13.89], [5.992, 7.914, 12.812], [9.109, 4.945, 13.666], [4.947, 9.897, 17.626], [2.316, 5.772, 14.317], [5.791, 5.862, 17.644], [9.637, 0.548, 14.361], [9.396, 7.189, 17.788], [5.28, 1.675, 14.577], [10.014, 7.608, 16.16], [9.096, 0.64, 18.508], [8.915, 6.174, 20.137], [3.979, 5.646, 17.399], [7.254, 3.186, 15.588], [4.243, 2.308, 15.948], [8.098, 7.802, 13.922], [8.564, 8.665, 15.526], [0.767, 5.811, 16.835], [4.023, 0.877, 17.136], [5.604, 3.58, 16.263], [6.217, 7.358, 18.566], [9.308, 4.047, 18.894], [1.376, 4.734, 13.17]]}, "run_times": ["melt and quench of 2 cells with the learned potential PET-MAD, 64 runs (170 atoms): 2,516 to 6,238 s each on 4 vCPUs (AMD EPYC, Intel Xeon).", "r²SCAN relaxation, 128 runs (170 atoms): 104 to 777 s each on 16 vCPUs (AMD EPYC, Intel Xeon).", "HSE06 single point, 4 runs (170 atoms): 717 to 987 s each on 16 vCPUs (AMD EPYC, Intel Xeon)."]}